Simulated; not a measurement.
{"property": "formation energy and charge levels of a defect in a 2D semiconductor or insulator", "host": "monolayer WSSe (Janus 2H)", "formula": "WSSe", "defect": "an adatom of K on the S face", "symbol": "K_ad", "series": ["Adatoms on the S face, in monolayer WSSe, with what is put in changing", "Monolayers with K as an adatom, with the host changing"], "method": "Plane-wave PAW DFT in our DFT code, on a free-standing monolayer that repeats only in its plane, with no symmetry and no vibrations. r²SCAN+rVV10 made 71 rough relaxations in a cell of 48 sites at one k-point, from different sites, remade bonds, random moves and net spins, and from the lowest neutral shapes among 120 relaxations in a learned potential. The search had no starts from the learned potential PET-MAD. In 3,051 other cases its starts gave a neutral form over 0.1 eV (4% of a typical gap) below the other first starts' in 1.0%, and such a form of another defect in 2.4%. That test covered only neutral states. r²SCAN+rVV10 relaxed the lowest few at each charge in the main cell of 108 sites at Γ, and HSE06, which has no dispersion here, relaxed the lowest few of those, and each charge's shape at the next. r²SCAN+rVV10 also tried HSE06's lowest. rev-vdW-DF2 relaxed only r²SCAN+rVV10's lowest, or failing that HSE06's. Each of these three functionals has its own lattice, which is held. Forces were brought under 0.025 eV/Å. The charges from −2 to +2 were tried. The screened hybrid is a single point on HSE06's structure. It is r²SCAN with a share of exact exchange that follows the sheet's calculated screening, from 7% at short range to 100% at long range. Spin–orbit coupling is only in the values that name it, which are single points with any moment along the normal. Each listed charge's lowest state in the main cell was tested by our DFT code's search for lower electronic states. A charged cell is corrected to a lone defect by our own form of the dielectric-slab correction (after Komsa and others, Phys. Rev. X 4, 031044), with r²SCAN+rVV10's static polarisabilities and the far atoms' potentials.", "lab_check_and_known_error": "This kind missed its lab check for levels, sites and ionisation energies, and passed it for the type of doping. The levels were measured by tunnelling in Mo and W dichalcogenides on substrates, while these sheets are free, and are themselves uncertain by 0.1 to 0.35 eV. With spin–orbit shifts added, HSE06's one-electron levels missed 21 measured depths by 0.30 eV on average (14% of the gap, against a mark of 10%), mostly by being shallower, and ordered 87% of clearly different pairs rightly. Its charge transition levels missed 12 by 0.29 eV (15%), the screened hybrid's by 0.27 (14%), and both ordered only 55% rightly. HSE06 had the measured type of doping in 24 of 26 cases, and the site, shape or spin in 10 of 14, some of them measured on thicker crystals, and two hosts' ionisation energies missed by 3% on average. Before doubtful measurements were set aside those were 25 of 29, 10 of 15 and, for three hosts, 6%. No formation energy was checked against a measurement. In r²SCAN+rVV10, and mostly in Mo and W dichalcogenides, a cell about twice as large moved formation energies and levels by 0.02 eV on average (under 1% of the mean energy or gap), though a shallow carrier's can move by 0.2. In that functional VASP repeated 49 formation energies to 0.02 eV on average (0.7% of their mean size), and 99 levels to under 0.01 eV (0.3% of the gap). In 59 cases from across this kind, a search with three times the starts found an HSE06 state that was over 0.1 eV lower (4% of a typical gap) at 10 of 195 charges, by up to 0.85 eV, though at none in a Mo or W dichalcogenide.", "definitions": "A defect counts as named while its guests stay near their sites and no other atom leaves its own by most of a bond. Other defects of the same atoms, such as swaps, weren't searched in full. Charge transition levels are thermodynamic, between the lowest shapes and spins found at each charge, and include the weakly screened energy of charging a sheet in vacuum. Of the band gaps, only the screened hybrid's and G₀W₀'s have that energy too, so a level just beyond another method's edge (a negative depth) can be inside a free sheet's gap. The screened hybrid's depths can be a few tenths of an eV too large, as its gap is mostly wider than G₀W₀'s and lacks spin–orbit coupling. A substrate or a dielectric would narrow the gap, and make donors and acceptors shallower. A carrier spreads over the cell if its mean weight on the outer half of the atoms is over 60% of that on all. A charge that is only such a carrier isn't counted, and a method that doesn't hold a charge has no value for its levels. A defect that is positive at mid-gap acts as a donor, and one that is negative as an acceptor, while a neutral one may still be a deep trap. There two charges are given where a level lies within 0.1 eV, and a neutral defect's spread carrier counts as given up. The screening length is 2π times the in-plane polarisability. One-electron levels are Kohn–Sham eigenvalues above that method's valence band, aligned by the far atoms with no charge correction. They're among the ten bands on either side of the last filled one, less those that spread over the cell. Without spin or spin–orbit coupling each holds two electrons. HSE06's solid reservoirs have r²SCAN+rVV10's cells, which are scaled to its own minimum unless they hold layers, chains or molecules. In a limit that is rich in one of the host's elements, the monolayer sets the other's, and no further compound is considered. A method in which the monolayer is unstable against its elements has no such limits. Heights count from the bent sheet, and nearest atoms are in Å from the defect's middle, with z along the normal. Moments are Hirshfeld's. A small v is a vacancy.", "notes": ["At the charge +2, r²SCAN+rVV10 didn't hold a further hole at the defect.", "At the charge -1, r²SCAN+rVV10 didn't hold a further electron at the defect.", "At the charge -2, r²SCAN+rVV10 didn't hold a further electron at the defect."], "host_values": {"vacuum": "Energies count from the mean of the two faces' vacuum levels. In HSE06 that of the S face, at positive z, lies 0.74 eV above the Se face's.", "lattice_constants_Å": {"HSE06": [3.222], "r²SCAN+rVV10": [3.234], "rev-vdW-DF2": [3.238]}, "bonds_in_HSE06_Å": {"W–S": [2.41], "W–Se": [2.52]}, "band_gap_eV": {"HSE06": 2.24, "screened hybrid": 2.76, "r²SCAN+rVV10": 1.85, "rev-vdW-DF2": 1.74, "r²SCAN+rVV10 with spin–orbit coupling": 1.58, "G₀W₀ from r²SCAN, on HSE06's structure": 2.54}, "valence_band_from_the_vacuum_eV": {"HSE06": -5.82, "screened hybrid": -6.12, "r²SCAN+rVV10": -5.67, "rev-vdW-DF2": -5.64, "r²SCAN+rVV10 with spin–orbit coupling": -5.43}, "static_screening_length_in_r²SCAN+rVV10_Å": 41.2, "formation_energy_eV_per_formula_unit": {"HSE06": -2.31, "r²SCAN+rVV10": -2.05, "rev-vdW-DF2": -1.95}}, "formation_energy_when_neutral_eV": {"caution": "Some of these results are doubtful; see the notes after them.", "from bcc K": {"HSE06": -0.58, "r²SCAN+rVV10": -0.93, "rev-vdW-DF2": -0.75}, "notes_on_the_results": {"caution": ["A carrier spreads over the cell, so this value depends on the cell's size. In r²SCAN+rVV10 it moves by +0.26 eV from Γ to the zone's boundary."]}}, "energy_released_as_the_free_neutral_atom_joins_the_sheet_eV": {"HSE06": 1.42, "r²SCAN+rVV10": 1.84, "rev-vdW-DF2": 1.57}, "charge_with_the_Fermi_level_at_mid_gap": {"HSE06": "+1", "screened hybrid": "+1", "r²SCAN+rVV10": "+1", "rev-vdW-DF2": "+1"}, "charges_stable_within_the_gap": {"HSE06": [1, 0], "screened hybrid": [1, 0]}, "charge_transition_levels": [{"transition": "(+1/0)", "caution": "Some of these results are doubtful; see the notes after them.", "from_the_vacuum_eV": {"HSE06": -4.01, "screened hybrid": -4.07, "r²SCAN+rVV10": -4.18, "rev-vdW-DF2": -4.26, "r²SCAN+rVV10 with spin–orbit coupling": -4.2}, "above_the_valence_band_eV": {"HSE06": 1.81, "screened hybrid": 2.05, "r²SCAN+rVV10": 1.49, "rev-vdW-DF2": 1.38, "r²SCAN+rVV10 with spin–orbit coupling": 1.23}, "below_the_conduction_band_eV": {"HSE06": 0.43, "screened hybrid": 0.72, "r²SCAN+rVV10": 0.36, "rev-vdW-DF2": 0.36, "r²SCAN+rVV10 with spin–orbit coupling": 0.35}, "notes_on_the_results": {"caution": ["A carrier spreads over the cell, so this is a shallow, band-like level whose depth is mostly set by the cell's size, above all in the screened hybrid. In r²SCAN+rVV10 it moves by +0.26 eV from Γ to the zone's boundary."]}}], "agreement_of_the_methods": "HSE06, r²SCAN+rVV10 and rev-vdW-DF2 agree on the sign of the formation energy from the elements, and span 0.35 eV, or 38% of the largest. HSE06, screened hybrid, r²SCAN+rVV10 and rev-vdW-DF2 agree on its charge at mid-gap. From the vacuum, the 4 functionals' (+1/0) levels span 0.25 eV, or 11% of HSE06's gap.", "states": [{"charge": 1, "method": "HSE06", "net_spin_μB": 0, "structure": "One K lies 2.65 Å beyond the sheet's outer plane of atoms, in line with a site of W along the normal, with 3 S at 3.24 Å and 1 W at 4.17 Å.", "Bader_charges_e": ["K +0.92"], "one_electron_levels_in_the_gap_eV": {"HSE06": [], "r²SCAN+rVV10 with spin–orbit coupling": []}, "charge_correction_eV": 1.13, "nearest_atoms": ["K 0.00 0.00 4.27", "S 0.00 1.87 1.62", "S 1.62 -0.94 1.62", "S -1.62 -0.94 1.62", "W 0.00 0.00 0.10"], "next_states_found": [{"higher_by_eV": {"HSE06": 0.03}, "net_spin_μB": 0, "structure": "One K lies 2.68 Å beyond the sheet's outer plane of atoms, in a hollow, with 3 S at 3.27 Å."}]}, {"charge": 0, "method": "HSE06", "net_spin_μB": 1, "structure": "One K lies 2.49 Å beyond the sheet's outer plane of atoms, in line with a site of W along the normal, with 3 S at 3.13 Å and 1 W at 4.01 Å.", "largest_moments_μB": ["W 0.14", "W 0.08", "W 0.08", "W 0.08", "W 0.07", "W 0.07", "W 0.07"], "Bader_charges_e": ["K +0.91"], "electrons_spread_over_the_cell": 1, "one_electron_levels_in_the_gap_eV": {"HSE06": [], "r²SCAN+rVV10 with spin–orbit coupling": []}, "nearest_atoms": ["K 0.00 0.00 4.10", "S -1.63 -0.94 1.61", "S 0.00 1.88 1.61", "S 1.63 -0.94 1.61", "W 0.00 0.00 0.10"], "next_states_found": [{"higher_by_eV": {"HSE06": 0.03}, "net_spin_μB": 1, "structure": "One K lies 2.50 Å beyond the sheet's outer plane of atoms, in a hollow, with 3 S at 3.14 Å."}]}], "lowest_neutral_shapes_of_the_search": [{"method": "r²SCAN+rVV10, roughly, in the small cell", "above_the_lowest_eV": 0.0, "net_spin_μB": 1, "structure": "One K lies 2.44 Å beyond the sheet's outer plane of atoms, in line with a site of W along the normal, with 3 S at 3.08 (×2) and 3.09 Å and 1 W at 3.96 Å."}, {"method": "r²SCAN+rVV10, roughly, in the small cell", "above_the_lowest_eV": 0.03, "net_spin_μB": 1, "structure": "One K lies 2.42 Å beyond the sheet's outer plane of atoms, in a hollow, with 3 S at 3.06 and 3.08 (×2) Å."}], "run_times": ["r²SCAN+rVV10 single point in our DFT code (48 atoms): 16 s on 4 vCPUs (AMD EPYC).", "r²SCAN+rVV10 rough relaxations of the search, up to eight in turn, in our DFT code, 16 runs (49 atoms): 23 to 10,014 s each on 4 vCPUs (AMD EPYC 9755).", "relaxations with a learned potential, and not DFT (49 atoms): 2 s on one shared H100.", "r²SCAN+rVV10 single point in our DFT code, 4 runs (108 to 109 atoms): 33 to 194 s each on 16 vCPUs (AMD EPYC, AMD EPYC 9755).", "r²SCAN+rVV10 relaxation in our DFT code, 9 runs (109 atoms): 83 to 1,568 s each on 16 vCPUs (AMD EPYC 9755, Intel Xeon 6975P-C).", "HSE06 single point in our DFT code (108 atoms): 14 s on one H200.", "HSE06 relaxation in our DFT code, 6 runs (109 atoms): 13 to 33 s each on one H100.", "HSE06 search for a lower electronic state in our DFT code, 4 runs (109 atoms): 45 to 115 s each on one H100.", "r²SCAN+rVV10 search for a lower electronic state in our DFT code, 4 runs (109 atoms): 643 to 1,617 s each on 16 vCPUs (AMD EPYC 9755).", "screened hybrid single point in our DFT code (108 atoms): 34 s on one H200.", "screened hybrid single point with a search for a lower electronic state in our DFT code, 2 runs (109 atoms): 39 to 130 s each on one H100.", "rev-vdW-DF2 single point in our DFT code (108 atoms): 26 s on 16 vCPUs (AMD EPYC).", "rev-vdW-DF2 relaxation with a search for a lower electronic state in our DFT code, 2 runs (109 atoms): 103 to 327 s each on 16 vCPUs (AMD EPYC 9755).", "r²SCAN+rVV10 spin–orbit single point in our DFT code (108 atoms): 15 s on one H200.", "r²SCAN+rVV10 spin–orbit single point with a search for a lower electronic state in our DFT code, 2 runs (109 atoms): 18 to 58 s each on one H100."]}